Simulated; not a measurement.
{"formula": "C16H14Br2N2O2", "space_group": "P2_1/c", "property": "orbital make-up of the electronic states", "method": {"name": "r²SCAN+rVV10, with Löwdin's projections of the states", "program": "our DFT code", "known_error": "In our tests on 61 crystals, our DFT code and VASP agreed within 0.05 eV on a centre and 1 point on a share nine times in ten, but another choice of orbitals often changes a share by 10 to 60% of itself, and typically moves a centre by 0.1 eV, or by 0.3 for an early metal's d and 0.7 for a metal's p."}, "notes": ["Our DFT code projects the states on free atoms' orbitals, made orthogonal by Löwdin's method, and our own script averages over energy, so counts and shares are approximate.", "A shell's centre is the mean energy of the middle 80% of its filled states, over all its element's atoms, and its marks are the means around their 10% and 90% points. Its count includes its share of the bonds, so a formally empty shell has one too.", "Energies are from the valence-band top, and states are counted down to −12 eV. A shell may have gaps between its marks, so its centre is a mean and needn't be a level. Weight in a distant band can pull a mark far out, and the centre too.", "The shares of the highest filled and the lowest empty state are means over any states that are degenerate with them. Those within 0.3 eV can differ, since a flatter band nearby can outweigh that state.", "The rest of the states lies in shells that aren't named, such as most elements' outer s, or in no orbital, as between the atoms.", "These states are calculated without spin–orbit coupling, which would split Br 4p.", "The remaining notes are on the crystal's structure and ground state.", "In a crystal of molecules, the gap in r²SCAN+rVV10 was typically 35 to 45% narrower than by G₀W₀ in our tests."], "caution": "Some of these results are doubtful; see the notes after them.", "structure": {"cell": {"a": 16.346, "b": 4.755, "c": 9.57, "beta": 96.44}, "sites": [["C", "4e", 0.0298, 0.1045, 0.0373], ["C", "4e", 0.0849, 0.5296, 0.6564], ["C", "4e", 0.1979, 0.6428, 0.9239], ["C", "4e", 0.2044, 0.0766, 0.329], ["C", "4e", 0.2646, 0.7116, 0.0208], ["C", "4e", 0.2776, 0.2299, 0.3348], ["C", "4e", 0.3373, 0.5609, 0.0225], ["C", "4e", 0.3443, 0.1626, 0.4315], ["H", "4e", 0.0021, 0.7822, 0.4208], ["H", "4e", 0.0686, 0.1981, 0.9634], ["H", "4e", 0.1356, 0.1436, 0.6966], ["H", "4e", 0.1414, 0.7606, 0.9208], ["H", "4e", 0.2602, 0.616, 0.5934], ["H", "4e", 0.2824, 0.0976, 0.7623], ["H", "4e", 0.401, 0.2814, 0.4345], ["O", "4e", 0.0816, 0.718, 0.1842], ["N", "4e", 0.1396, 0.1506, 0.2263], ["Br", "4e", 0.4287, 0.6667, 0.1526]], "relaxed_in": "r²SCAN+rVV10", "starting_structure": "a measured one from the Crystallography Open Database"}, "values": {"filled_shells": {"C 2p": {"electrons_per_atom": 2.7, "centre_eV": -4.96, "lower_mark_eV": -9.3, "upper_mark_eV": -1.1}, "H 1s": {"electrons_per_atom": 0.7, "centre_eV": -5.92, "lower_mark_eV": -9.8, "upper_mark_eV": -3.3}, "O 2p": {"electrons_per_atom": 4.7, "centre_eV": -3.34, "lower_mark_eV": -7.1, "upper_mark_eV": -0.8}, "N 2p": {"electrons_per_atom": 3.7, "centre_eV": -5.85, "lower_mark_eV": -10.2, "upper_mark_eV": -0.9}, "Br 4p": {"electrons_per_atom": 5.0, "centre_eV": -2.29, "lower_mark_eV": -5.4, "upper_mark_eV": -0.9}}, "shares_within_0.3_eV_of_the_valence_band_top_percent": {"C 2p": 56, "Br 4p": 18, "N 2p": 16, "O 2p": 7, "H 1s": 1, "the rest": 1}, "shares_within_0.3_eV_of_the_conduction_band_bottom_percent": {"C 2p": 83, "O 2p": 5, "H 1s": 2, "Br 4p": 2, "the rest": 8}, "shares_of_the_highest_filled_state_percent": {"C 2p": 54, "Br 4p": 21, "N 2p": 16, "O 2p": 7, "H 1s": 1, "the rest": 1}, "shares_of_the_lowest_empty_state_percent": {"C 2p": 83, "O 2p": 5, "H 1s": 3, "Br 4p": 1, "N 2p": 1, "the rest": 7}}, "ground_state": {"method": "r²SCAN+rVV10", "program": "our DFT code", "energy_above_hull_meV_per_atom": 246, "magnetic_order": "none"}, "notes_on_the_results": {"notes": ["What a shell has below the lowest energy that is counted, as in the 2s bands of N, O and F, is left out, so its count can be short. That limit may run through a band here, so the marks and centres of N 2p may depend on it.", "The remaining notes are on the crystal's structure and ground state.", "Its volume ends 7% smaller than in the measured structure from which it began. The calculation leaves out thermal and zero-point expansion."]}, "run_times": {"this_property": ["Our DFT code, r²SCAN+rVV10 single point with density of states (72 atoms, 54 k-points, 288-point k-mesh for the density of states): 3.9 min on 16 vCPUs (Intel Xeon)."]}}